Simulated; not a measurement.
{"formula": "MoS2", "space_group": "P6_3/mmc", "property": "a dopant's or impurity's charge states, levels and formation energy", "of": {"defect": "interstitial Ni"}, "series": ["Guests between the atoms in MoS2 (P6_3/mmc)", "Ni between the atoms in different crystals"], "results": {"r²SCAN+rVV10": {"method": {"name": "r²SCAN+rVV10 supercell at one k-point, searched from several starting structures in PBEsol, corrected for its size, and set against HSE06's band edges, with the energies of the states that are stable or nearly so from a larger supercell of 114 atoms at four k-points", "program": "VASP 6.6.1 for the supercells and the alignment of the band edges, and our DFT code for the host's permittivities, gap in HSE06 and competing phases, with our own scripts for the search, the relaxations and the size correction", "known_error": "As it's run here, against 10 measured levels of interstitials (all in Si or Ge), this method was 0.08 eV off on average, or 7% of the gap (18% at worst), where guessing mid-gap is 27% off. Any that it didn't find in the gap (2) count as at its edge. That passed our mark. The tests of the method as it's run here weren't blind: the calculation, and our rules for which values count, were refined after results on those cases had been seen, though nothing was fitted to them. Formation energies were checked only for 8 interstitial 3d metals in Si, and were 0.43 eV (16%) from measured ones on average, and mostly too low.", "formation_energies": "They are VASP's, all raised by 0.01 eV, which is our DFT code's difference from it on single points at a charge of 0, each with its own elements. That is because VASP's PAW files here are lighter."}, "values": {"host_band_gap_in_HSE06_eV": 1.48, "stable_charges": [1, 0], "further_charges_may_be_stable": true, "transition_levels": [{"charges": "+1/0", "above_valence_band_eV": 0.16, "below_conduction_band_eV": 1.31}], "formation_energy_with_fermi_level_at_valence_band_top_eV": {"+2": 0.88, "+1": 0.19, "0": 0.35}, "formation_energy_with_fermi_level_in_mid_gap_eV": 0.35, "growth_for_these_energies": {"favours_the_defect": "most", "chemical_potentials_from_elements_at_0_K_eV": {"Ni": 0.0}, "in_equilibrium_with": ["elemental Ni"]}, "unpaired_electrons": {"+1": 1, "0": 0}, "capture_of_a_carrier": {"check_of_the_relaxation_energy": {"method": "r²SCAN+rVV10 in VASP, on its own structures, corrected for each cell's size", "in_the_first_supercell_at_one_k_point_eV": 0.03, "in_114_atoms_with_four_k_points_eV": 0.02}, "charge_before": 1, "captures": "electron", "zero_phonon_line_eV": 1.32, "relaxation_energy_eV": 0.03, "mean_phonon_energy_meV": null, "huang_rhys_factor": null, "classical_barrier_to_nonradiative_capture_eV": null, "emission_peak_if_radiative_eV": 1.29, "emission_width_at_300_K_eV": 0.09}}, "bader_charges": {"method": "Bader's partition of r²SCAN+rVV10's density in our DFT code, on VASP's structures and spins, in units of e. They are usually much smaller than formal charges.", "by_the_cell's_charge": {"+1": {"guest": 0.5, "nearest_neighbours": [{"element": "S", "count": 4, "mean_charge": -0.7, "in_the_perfect_crystal": -0.66}]}, "0": {"guest": 0.42, "nearest_neighbours": [{"element": "S", "count": 4, "mean_charge": -0.72, "in_the_perfect_crystal": -0.66}]}}}, "second_code": {"method": "Our DFT code repeated the stable states in r²SCAN+rVV10 as single points on VASP's structures and spins, with its own PAW files and its own energies of the elements. It then searched each for a lower electronic state, with the spin free and the atoms held. The structures, the band edges, any change in a larger supercell and any hydrogen-like estimate are taken from the first calculation, so those aren't checked.", "levels_above_valence_band": {"(+1/0)": {"VASP_eV": 0.16, "dft_eV": 0.17, "difference_as_percent_of_the_gap": 0.8}}, "formation_energy_from_the_elements_in_mid_gap": {"VASP_eV": 0.34, "dft_eV": 0.35, "difference_as_percent": 3.9}, "search_by_charge": {"+1": "It found no state more than 0.05 eV lower.", "0": "It found no state more than 0.05 eV lower."}}, "g0w0": {"method": "Our DFT code ran G₀W₀ from r²SCAN, without spin–orbit coupling, on the host's own cell, with a k-mesh of 5×5×2, and on the defect's closed shells, with the supercell's 54 sites and one k-point. A closed shell's quasiparticle gives the level with the atoms held, and our own code corrects that for the cell's size, taking its charge as a point. It also adds the change that treating the layers as dielectric slabs makes to r²SCAN+rVV10's level in that cell. VASP's energy of the relaxation that follows is added where an electron leaves, and subtracted where one arrives. A level that takes several electrons at once is the mean of its steps. These levels weren't converged in the cell's size or checked against measurements, and a d or f level can depend strongly on the functional from which G₀W₀ starts.", "host's_gap_eV": 1.41, "levels": {"(+1/0)": {"r²SCAN+rVV10's_level_as_percent_of_HSE06's_gap": 11, "G₀W₀'s_level_above_its_valence_band_eV": 0.02, "as_percent_of_its_gap": 1, "steps": [{"from_charge": 0, "to_charge": 1, "G₀W₀'s_level_with_the_atoms_held_eV": 0.01, "r²SCAN+rVV10's_relaxation_energy_eV": 0.03, "change_in_a_larger_supercell_eV": -0.02}]}}}}, "HSE06": {"method": {"name": "HSE06 supercell at one k-point, with the atoms relaxed from where r²SCAN+rVV10 left them after a search in PBEsol, and also from where the other hybrid did, and corrected for its size, with r²SCAN+rVV10's changes of energy in a larger supercell of 114 atoms at four k-points", "program": "Our DFT code, after the semilocal runs in VASP 6.6.1, with our own scripts for the search, the relaxations and the size correction", "known_error": "As it's run here, against 9 measured levels of interstitials (all in Si or Ge), this method was 0.13 eV off on average, or 12% of the gap (28% at worst), where guessing mid-gap is 26% off. Any that it didn't find in the gap (2) count as at its edge. That missed our pass mark, since it lacked over a fifth of the levels. It gave no value for 1 more. The tests of the method as it's run here weren't blind: the calculation, and our rules for which values count, were refined after results on those cases had been seen, though nothing was fitted to them."}, "values": {"host_band_gap_eV": 1.35, "stable_charges": [1, 0], "further_charges_may_be_stable": true, "transition_levels": [{"charges": "+1/0", "above_valence_band_eV": 0.47, "below_conduction_band_eV": 0.88}], "capture_of_a_carrier": {"check_of_the_relaxation_energy": {"method": "r²SCAN+rVV10 in VASP, on its own structures, corrected for each cell's size", "in_the_first_supercell_at_one_k_point_eV": 0.03, "in_114_atoms_with_four_k_points_eV": 0.02}, "charge_before": 1, "captures": "electron", "zero_phonon_line_eV": 0.88, "relaxation_energy_eV": 0.16, "mean_phonon_energy_meV": 38, "huang_rhys_factor": 4.2, "classical_barrier_to_nonradiative_capture_eV": 0.8, "emission_peak_if_radiative_eV": 0.72, "emission_width_at_300_K_eV": 0.23}}}, "DD-RSH-CAM": {"method": {"name": "DD-RSH-CAM supercell at one k-point, with the atoms relaxed from where r²SCAN+rVV10 left them after a search in PBEsol, and also from where the other hybrid did, and corrected for its size, with r²SCAN+rVV10's changes of energy in a larger supercell of 114 atoms at four k-points", "program": "Our DFT code, after the semilocal runs in VASP 6.6.1, with our own scripts for the search, the relaxations and the size correction", "known_error": "As it's run here, against 9 measured levels of interstitials (all in Si or Ge), this method was 0.23 eV off on average, or 20% of the gap (54% at worst), and mostly too high, where guessing mid-gap is 26% off. Any that it didn't find in the gap (2) count as at its edge. That missed our pass mark, since it lacked over a fifth of the levels. It gave no value for 1 more. The tests of the method as it's run here weren't blind: the calculation, and our rules for which values count, were refined after results on those cases had been seen, though nothing was fitted to them."}, "values": {"host_band_gap_eV": 1.38, "stable_charges": [2, 1, 0], "further_charges_may_be_stable": true, "transition_levels": [{"charges": "+2/+1", "above_valence_band_eV": 0.72, "below_conduction_band_eV": 0.66}, {"charges": "+1/0", "above_valence_band_eV": 1.14, "below_conduction_band_eV": 0.24}]}}}, "formation_energy_from_the_elements_in_mid_gap": {"about": "The guest comes from its element at 0 K, and any atom that it replaces returns to its own, so no compound limits their chemical potentials. The Fermi level is in the middle of HSE06's gap, and each method has its own lowest charge there. The elements have r²SCAN's structures and magnetic orders in each method, but for weak moments and moves worth under 0.05 eV, and any change that r²SCAN found in a larger supercell is added in each. Unless it's noted otherwise, the r²SCAN and rev-vdW-DF2 values are VASP's, shifted by our DFT code's difference from it on single points in r²SCAN. The HSE06 value comes from the same code and supercells as its levels, with no dispersion forces. The rev-vdW-DF2 value comes from single points in VASP on r²SCAN's structures and spins, at each charge within 0.5 eV of the lowest in r²SCAN. HSE06's and rev-vdW-DF2's formation energies haven't been checked against measurements. HSE06's value rests on elemental Ni, and a hybrid is poorly suited to a magnetic metal.", "r²SCAN+rVV10": {"program": "VASP, shifted towards our DFT code", "charge": 0, "energy_eV": 0.35}, "HSE06": {"program": "our DFT code", "charge": 0, "energy_eV": 0.5, "by_charge_with_fermi_level_at_valence_band_top_eV": {"+1": 0.03, "0": 0.5}}, "rev-vdW-DF2": {"program": "VASP, shifted towards our DFT code", "charge": 0, "energy_eV": 0.4}, "agreement": {"on_the_sign": "they agree", "spread_eV": 0.15, "spread_as_percent_of_the_mean_size": 36}}, "explaining_quantities": {"about": "These are for the first supercell, and the charges that came out stable, except those whose energy is only an estimate. Each functional relaxes from the last one's structure, and stops once it's predicted to gain under 8 meV more (16 in r²SCAN, after its first step), so distances may be a few hundredths of an Å off its own minimum, or still the last one's. One k-point can split bonds that should be equal, by as much as 6% for a soft centre in a narrow gap, and so a splitting of that size doesn't show a real distortion. A guest's move off its site may be false too. Orbitals are Kohn–Sham ones at the supercell's one k-point, which misses the band edges, and count from that functional's own valence-band top with no correction for the cell's charge, so they aren't transition levels. The nearest atoms needn't all be bonded.", "host_band_edges_on_r²SCAN+rVV10's_structure_with_the_mean_potentials_aligned": {"r²SCAN+rVV10": {"valence_band_top_eV": 0.0, "conduction_band_bottom_eV": 1.02}, "HSE06": {"valence_band_top_eV": -0.29, "conduction_band_bottom_eV": 1.19}}, "host_static_permittivity_in_r²SCAN_principal_values": [5.8, 14.8, 14.8], "r²SCAN+rVV10": {"moments_and_shares": "within VASP's atomic spheres", "by_charge": {"+1": {"no_atom_moved_in_this_functional": true, "nearest_atoms_Å": {"S": [2.1, 2.14, 2.15, 2.15], "Mo": [2.59]}, "largest_move_of_a_host_atom_Å": 0.07, "the_cell's_moment_μB": 1, "moment_on_the_guest_μB": 0.36, "highest_filled_orbital": {"eV": -0.25, "percent_on_the_guest": 10}, "lowest_empty_orbital": {"eV": 0.03, "percent_on_the_guest": 28}}, "0": {"no_atom_moved_in_this_functional": true, "nearest_atoms_Å": {"S": [2.1, 2.14, 2.16, 2.16], "Mo": [2.58]}, "largest_move_of_a_host_atom_Å": 0.08, "the_cell's_moment_μB": 0, "highest_filled_orbital": {"eV": -0.02, "percent_on_the_guest": 26}, "lowest_empty_orbital": {"eV": 1.28, "percent_on_the_guest": 2}}}}, "HSE06": {"moments_and_shares": "Hirshfeld's and Voronoi's, in our DFT code", "by_charge": {"+1": {"nearest_atoms_Å": {"S": [2.15, 2.21, 2.22, 2.22]}, "largest_move_of_a_host_atom_Å": 0.12, "the_cell's_moment_μB": 1, "moment_on_the_guest_μB": 0.8, "highest_filled_orbital": {"eV": -0.35, "percent_on_the_guest": 2}, "lowest_empty_orbital": {"eV": 1.18, "percent_on_the_guest": 26}}, "0": {"no_atom_moved_in_this_functional": true, "nearest_atoms_Å": {"S": [2.12, 2.15, 2.16, 2.17], "Mo": [2.58]}, "largest_move_of_a_host_atom_Å": 0.08, "the_cell's_moment_μB": 0, "highest_filled_orbital": {"eV": -0.02, "percent_on_the_guest": 21}, "lowest_empty_orbital": {"eV": 1.73, "percent_on_the_guest": 0}}}}, "DD-RSH-CAM": {"moments_and_shares": "Hirshfeld's and Voronoi's, in our DFT code", "by_charge": {"+2": {"nearest_atoms_Å": {"S": [2.43, 2.43, 2.43, 2.44, 2.44, 2.45]}, "largest_move_of_a_host_atom_Å": 0.06, "the_cell's_moment_μB": 2, "moment_on_the_guest_μB": 1.75, "highest_filled_orbital": {"eV": -0.35, "percent_on_the_guest": 0}, "lowest_empty_orbital": {"eV": 1.36, "percent_on_the_guest": 10}}, "+1": {"nearest_atoms_Å": {"S": [2.18, 2.25, 2.26, 2.26]}, "largest_move_of_a_host_atom_Å": 0.18, "the_cell's_moment_μB": 1, "moment_on_the_guest_μB": 0.95, "highest_filled_orbital": {"eV": -0.34, "percent_on_the_guest": 1}, "lowest_empty_orbital": {"eV": 1.49, "percent_on_the_guest": 6}}, "0": {"nearest_atoms_Å": {"S": [2.18, 2.23, 2.23, 2.23], "Mo": [2.68]}, "largest_move_of_a_host_atom_Å": 0.14, "the_cell's_moment_μB": 0, "moment_on_the_guest_μB": 0.9, "highest_filled_orbital": {"eV": 1.05, "percent_on_the_guest": 6}, "lowest_empty_orbital": {"eV": 1.65, "percent_on_the_guest": 0}}}}}, "structure": {"host": {"relaxed_in": "r²SCAN+rVV10", "relaxed_by": "our DFT code", "cell": {"a": 3.173, "c": 12.436}, "sites": [["Mo", "2c", "1/3", "2/3", 0.25], ["S", "4f", "1/3", "2/3", 0.6249]], "starting_structure": "a measured one from the Crystallography Open Database"}, "defect_in_r²SCAN+rVV10": {"supercell_vectors_Å": [[9.52, 0.0, 0.0], [4.76, 8.244, 0.0], [0.0, 0.0, 12.436]], "the_16_nearest_atoms_from_the_guest_by_charge_Å": {"+1": [["S", 0.01, 0.0, -2.1], ["S", -1.63, -0.94, 1.02], ["S", 1.65, -0.93, 1.02], ["S", 0.02, 1.89, 1.02], ["Mo", 0.0, 0.0, 2.59], ["S", -3.16, 0.0, -2.06], ["S", -1.58, -2.74, -2.06], ["S", -1.58, 2.76, -2.06], ["S", 1.6, -2.74, -2.06], ["S", 3.18, 0.0, -2.06], ["S", 1.59, 2.75, -2.06], ["S", 0.01, -3.66, 1.05], ["S", -3.16, 1.84, 1.05], ["S", 3.19, 1.84, 1.05], ["Mo", -1.59, -0.92, -3.62], ["Mo", 1.61, -0.92, -3.62]], "0": [["S", 0.01, 0.01, -2.1], ["S", -1.64, -0.94, 1.01], ["S", 0.02, 1.91, 1.01], ["S", 1.66, -0.93, 1.01], ["Mo", 0.01, 0.0, 2.58], ["S", -3.16, 0.0, -2.09], ["S", -1.57, -2.74, -2.09], ["S", -1.57, 2.76, -2.09], ["S", 1.6, -2.74, -2.09], ["S", 0.02, -3.66, 1.05], ["S", -3.16, 1.85, 1.05], ["S", 3.19, 0.01, -2.09], ["S", 1.6, 2.76, -2.09], ["S", 3.19, 1.85, 1.05], ["Mo", -1.58, -0.91, -3.65], ["Mo", 1.62, -0.91, -3.65]]}}}, "notes": {"on all the methods": ["Charges from +4 to 0 were calculated, in a supercell of 54 atoms whose images lie 9.5 Å apart. There, at one mean-value k-point, away from Γ, VASP relaxed 67 defect structures with PBEsol, and then, with r²SCAN+rVV10, the best at each charge that the defect held. A relaxation stops, often at its first step in the second functional, once it is predicted to gain under 4 meV more in the first or 8 meV in the second (16 after its first step), and that gain is counted. One that runs out of steps may have up to 50 meV left. The size correction (after Kumagai and Oba) uses a static permittivity of 5.8 to 14.8 by axis. That correction takes the crystal as uniform, and served for the search's comparisons of sites, structures and spins in PBEsol and r²SCAN+rVV10, and for relaxation energies. For the formation energies and levels it was then replaced, in each functional and supercell, by a like correction for a Gaussian charge in a stack of dielectric slabs, one for each layer, with 0.7 Å of vacuum between them and the same overall permittivities. That includes a dipole across the nearest gap between layers, whose size was matched to the far atoms' potentials. None of the tests against measurements used the slabs. Of the structures in PBEsol, 36 began from random places, at charges of +2, +1 and 0, and four of these came to no usable end. Where PBEsol left other forms near the best there, the lowest few were relaxed in r²SCAN+rVV10 too. Last, four in PBEsol began from the best structure of a nearby charge. That stage found no clearly lower state that is counted.", "Only its likeliest places and some random ones were calculated, so a lower one may have been missed.", "A guest that takes a host atom's site, and leaves that atom between the others, can count as this defect too, but the search often misses such forms. The values aren't compared with those of the two as separate defects, which may cost less.", "Only the nearest neighbours are listed, so longer bonds may be left out.", "Every value leaves out spin–orbit coupling, which in r²SCAN+rVV10 hardly changes the host's gap.", "The host was relaxed with its symmetry kept. On a coarser k-mesh that both codes took, VASP's gap with the supercell's PAW files differs from our DFT code's in HSE06 by +0.013 eV (+0.9%), and in DD-RSH-CAM by +0.011 eV (+0.7%).", "DD-RSH-CAM's share of exact exchange comes from the electronic permittivity in r²SCAN, and wasn't made self-consistent. Fitted to the screening in the random-phase approximation on r²SCAN's bands, its inverse range is 1.39 Å⁻¹.", "The search can still miss a lower structure. In 91 settled defects of a random sample, twelve further random starting structures at each charge that they held lowered the least energy at some Fermi level by over 0.1 eV in 11, in r²SCAN's first supercell. The median of those falls was 0.4 eV (17% of the gap), and the largest 1.9 eV. Counting unstable charges too, 27 of 424 states fell by over 0.1 eV. This record's values include no such further random structures.", "To scale any error here, 0.1 eV is 6.8% of this crystal's gap in HSE06. The tests and other runs of ours that the methods' notes cite mostly used earlier builds of the programs."], "on r²SCAN+rVV10": ["Aligned by the mean electrostatic potential, HSE06's valence-band top lies 0.29 eV below r²SCAN+rVV10's, and its conduction-band bottom 0.17 eV above r²SCAN+rVV10's, whose gap is 1.02 eV with the supercell's settings. Unless it is said below, a deep level stays put while those edges move, so its depth changes by that edge's shift.", "With r²SCAN+rVV10, VASP also relaxed the states that are stable or nearly so in a larger supercell, of 114 atoms whose images lie 13.8 Å apart, and corrected them likewise. That changed their energies by +0.01 eV at +1 and −0.01 eV at 0. In that cell they and the perfect crystal were last relaxed with four k-points in place of one, which by itself changed their energies by up to 0.01 eV. The results include those changes, while the structures and the relaxation that follows a capture are the first cell's. Any other charge takes the change of the nearest one that was repeated. Counting from the valence-band top, the first cell alone gave (+1/0) at 0.18 eV.", "At a charge of +1, with one unpaired electron and 33% of the atoms' spin on one Ni, it has 4 S at 2.10 to 2.15 Å. At a charge of 0, it has 4 S at 2.10 to 2.16 Å.", "At a charge of +1 the defect can capture an electron from the conduction-band bottom, which frees 1.32 eV. The atoms then move, by 1.1 amu^½ Å in mass-weighted distance, and give 0.03 eV to phonons, so the emission peaks at 1.29 eV. They relax too little within the cell for the phonons' energy to be told from noise, but by a classical estimate the band is 0.09 eV wide at half its height at 300 K. As it came, that energy is 38 meV, for a Huang–Rhys factor of 0.7, which is only for information. The two states' parabolas cross 15.9 eV up, which is the classical barrier to capture without light. Any error in HSE06's gap passes into these energies. This isn't the light of a transition within Ni's own d or f shells, which wasn't calculated. With so little relaxation the barrier can't be told from noise either. In our tests of an earlier version of this method in GaN, emission peaks were 0.15 to 0.9 eV too low, or 4 to 26% of its gap.", "Each layer's mean position in its plane was held, since in a supercell one defect can make whole layers slide, as it couldn't in a large crystal. Where Ni has a partly filled d or f shell, its levels are less sure, since r²SCAN misplaces such a shell. No run was made at a negative charge, since the search stops where PBEsol shows no level of the defect's own for more electrons, so such a state isn't ruled out.", "At a charge of +2, where it isn't stable, the last carriers may be the band's own, which only so small a cell holds near the defect. The level (+1/0) lies inside r²SCAN's own valence band, and would leave the gap if it moved with that edge to HSE06's.", "The chemical potentials rest on energies at 0 K in r²SCAN+rVV10, by our DFT code, of the elements, the host and any competing phases, each relaxed within its symmetry and searched for lower magnetic states in small cells. Those phases were picked from lists of known and predicted crystals by earlier calculations and learned potentials' estimates, so one may have been missed. Unmeasured cells that seem to be only the host with a little of the guest weren't counted."], "on HSE06": ["Our DFT code then relaxed the perfect cell and four of the defect's structures in HSE06, on the same lattice but without dispersion forces. The perfect cell's atoms moved by up to 0.02 Å, which gained 0.14 eV, and the defect's structures were given the same moves beforehand. The valence-band top and the gap of 1.35 eV are HSE06's by our DFT code for the crystal's own cell, whose atoms were relaxed likewise, but on a k-mesh and with its symmetry kept. That narrowed the gap by 0.13 eV.", "At each structure's end our DFT code searched for a lower electronic state, with the net spin free. The atoms were held in that search, so it can miss a state that is lower only once they have moved. For the states that count it found none more than 0.03 eV lower.", "At a charge of 0 the defect was also relaxed from the structure and spin that it has in DD-RSH-CAM, which gave no clearly lower state that it holds tightly.", "With r²SCAN+rVV10, VASP also relaxed the states that are stable or nearly so in a larger supercell, of 114 atoms whose images lie 13.8 Å apart, and corrected them likewise. That changed their energies by +0.01 eV at +1 and −0.01 eV at 0. In that cell they and the perfect crystal were last relaxed with four k-points in place of one, which by itself changed their energies by up to 0.01 eV. HSE06 wasn't run in that cell, and its energies at those charges are given the same changes. Any other charge takes the change of the nearest one that was repeated.", "As the Fermi level rises through the gap, the defect's charge goes from +1 to 0. (+1/0) lies 0.47 eV above the valence-band top and 0.88 eV below the conduction-band bottom. No negative state was found to be stable in the gap.", "Counting from the valence-band top, the study from r²SCAN+rVV10's energies, in HSE06's gap of 1.48 eV on r²SCAN's structure, has (+1/0) at 0.16 eV.", "At a charge of +1, with one unpaired electron and 64% of the atoms' spin on one Ni, it has 4 S at 2.15 to 2.22 Å. At a charge of 0, it has 4 S at 2.12 to 2.17 Å and 1 Mo at 2.58 Å.", "The defect's own relaxation in HSE06 gained 0.01 eV at +2, 0.11 eV at +1 and 0.00 eV at 0.", "At a charge of +1 the defect can capture an electron from the conduction-band bottom, which frees 0.88 eV. The atoms then move, by 1.7 amu^½ Å in mass-weighted distance, and give 0.16 eV to phonons, so the emission peaks at 0.72 eV. By the forces that set off that motion, the phonons' mean energy is 38 meV, and so the Huang–Rhys factor is 4.2. That makes the band 0.18 eV wide at half its height in the cold, and 0.23 eV at 300 K. The two states' parabolas cross 0.80 eV up, which is the classical barrier to capture without light. Any error in HSE06's gap passes into these energies. Stiff modes rule the phonons' mean energy, so the Huang–Rhys factor is a lower bound. This isn't the light of a transition within Ni's own d or f shells, which wasn't calculated. This hybrid's light, as it's calculated here, wasn't checked against measurement.", "Each layer's mean position in its plane was held, since in a supercell one defect can make whole layers slide, as it couldn't in a large crystal. Where Ni has a partly filled d or f shell, its levels are less sure, since its starting structures and spins come from semilocal functionals, and a hybrid too can misplace such a shell. No run was made at a negative charge, since the search stops where PBEsol shows no level of the defect's own for more electrons, so such a state isn't ruled out."], "on DD-RSH-CAM": ["Our DFT code then relaxed the perfect cell and four of the defect's structures in DD-RSH-CAM, on the same lattice but without dispersion forces. The perfect cell's atoms moved by up to 0.02 Å, which gained 0.14 eV, and the defect's structures were given the same moves beforehand. The valence-band top and the gap of 1.38 eV are DD-RSH-CAM's by our DFT code for the crystal's own cell, whose atoms were relaxed likewise, but on a k-mesh and with its symmetry kept. That narrowed the gap by 0.11 eV. DD-RSH-CAM's share of exact exchange falls from 100% at short range to 8% at long range, which is the inverse of the crystal's electronic permittivity, and is half way between at 0.3 Å. Where a band edge is made of d levels whose shell isn't full, DD-RSH-CAM's gap can be far too wide: by 1 to 3 eV in the monoxides from MnO to NiO (Liu et al., 2020, J. Phys.: Condens. Matter 32, 015502). In our tests it is 0.7 eV too wide in TiO₂, whose shell is empty, and in LiCoO₂, whose cobalt has no moment, it is 6.5 eV where HSE06 gives 4.2.", "At each structure's end our DFT code searched for a lower electronic state, with the net spin free. The atoms were held in that search, so it can miss a state that is lower only once they have moved. At a charge of 0 the state that counts is that search's, with opposed moments and no net spin, and lies 0.45 eV below the state with no net spin from which the search began, which is part of its gain on relaxing.", "At a charge of 0 the defect was also relaxed from the structure and spin that it has in HSE06, which gave no clearly lower state that it holds tightly.", "With r²SCAN+rVV10, VASP also relaxed the states that are stable or nearly so in a larger supercell, of 114 atoms whose images lie 13.8 Å apart, and corrected them likewise. That changed their energies by +0.01 eV at +1 and −0.01 eV at 0. In that cell they and the perfect crystal were last relaxed with four k-points in place of one, which by itself changed their energies by up to 0.01 eV. DD-RSH-CAM wasn't run in that cell, and its energies at those charges are given the same changes. Any other charge takes the change of the nearest one that was repeated.", "As the Fermi level rises through the gap, the defect's charge goes from +2 to +1, then 0. (+2/+1) lies 0.72 eV above the valence-band top and 0.66 eV below the conduction-band bottom. (+1/0) lies 1.14 eV above the valence-band top and 0.24 eV below the conduction-band bottom. No negative state was found to be stable in the gap.", "Counting from the valence-band top, the study from r²SCAN+rVV10's energies, in HSE06's gap of 1.5 eV, has (+1/0) at 0.16 eV. That puts (+1/0) 1.32 eV below HSE06's conduction-band bottom.", "At a charge of +2, with two unpaired electrons and 82% of the atoms' spin on one Ni, it has 6 S at 2.43 to 2.45 Å. At a charge of +1, with one unpaired electron and 77% of the atoms' spin on one Ni, it has 4 S at 2.18 to 2.26 Å. At a charge of 0, it has 4 S at 2.18 to 2.23 Å.", "The defect's own relaxation in DD-RSH-CAM gained 0.07 eV at +2, 0.29 eV at +1 and 0.45 eV at 0.", "At a charge of +1 the defect can capture a hole from the valence-band top, which frees 0.72 eV. The atoms then rearrange, by 14.2 amu^½ Å in mass-weighted distance, and give 0.88 eV to phonons, which is more than that, so it gives off no light. Of that relaxation, 0.08 eV is the correction for the cell's size, mostly for the ions' polarisation beyond it. The motion and its forces are only those within the cell. An atom moves by 1.5 Å or more, even to the nearest copy of the final structure. Any error in DD-RSH-CAM's gap passes into these energies. One pair of parabolas doesn't describe so long a move, so the phonons' energy, the Huang–Rhys factor and the barrier can't be trusted. This isn't the light of a transition within Ni's own d or f shells, which wasn't calculated. This hybrid's light, as it's calculated here, wasn't checked against measurement. This capture's relaxation rests on one k-point in the first supercell, and has no usable check on more. ", "Each layer's mean position in its plane was held, since in a supercell one defect can make whole layers slide, as it couldn't in a large crystal. Where Ni has a partly filled d or f shell, its levels are less sure, since its starting structures and spins come from semilocal functionals, and a hybrid too can misplace such a shell. No run was made at a negative charge, since the search stops where PBEsol shows no level of the defect's own for more electrons, so such a state isn't ruled out."]}, "run_times": ["HSE06 single point, with a search for lower states, in our DFT code (54 atoms): 12 s on one H200.", "HSE06 relaxation, with a search for lower states, in our DFT code (54 atoms): 14 s on one H200.", "HSE06 band edges of the host in our DFT code, 2 runs (6 atoms): 10 to 11 s each on 16 vCPUs (AMD EPYC).", "HSE06 relaxation of the host's own cell in our DFT code (6 atoms): 13 s on 8 vCPUs (AMD EPYC).", "HSE06 relaxation, with a search for lower states, in our DFT code, 4 runs (55 atoms): 430 to 2,619 s each on 8 vCPUs (AMD EPYC, Intel Xeon).", "DD-RSH-CAM single point, with a search for lower states, in our DFT code (54 atoms): 22 s on one H200.", "DD-RSH-CAM relaxation, with a search for lower states, in our DFT code (54 atoms): 16 s on one H200.", "DD-RSH-CAM band edges of the host in our DFT code, 2 runs (6 atoms): 11 s each on 16 vCPUs (AMD EPYC).", "DD-RSH-CAM relaxation of the host's own cell in our DFT code (6 atoms): 11 s on 8 vCPUs (AMD EPYC).", "DD-RSH-CAM relaxation, with a search for lower states, in our DFT code, 5 runs (54 to 55 atoms): 355 to 8,298 s each on 8 vCPUs (Intel Xeon).", "HSE06 single point, with a search for lower states, in our DFT code (55 atoms): 85 s on 8 vCPUs (AMD EPYC).", "DD-RSH-CAM single point, with a search for lower states, in our DFT code (55 atoms): 2,239 s on 8 vCPUs (Intel Xeon).", "HSE06 single point of a reference in our DFT code (1 atoms): 94 s on 8 vCPUs (AMD EPYC).", "r²SCAN+rVV10 single point, with a search for lower states, in our DFT code, 3 runs (54 to 55 atoms): 59 to 190 s each on 8 vCPUs (AMD EPYC, Intel Xeon).", "r²SCAN+rVV10 single point of a reference in our DFT code (1 atoms): 5 s on 8 vCPUs (AMD EPYC).", "G₀W₀ of the host in our DFT code (6 atoms): 20 s on 16 vCPUs (Intel Xeon).", "G₀W₀ of a doped supercell in our DFT code (55 atoms): 45 s on 16 vCPUs (AMD EPYC)."]}